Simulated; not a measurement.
{"formula": "KFeCl4", "space_group": "Pnna", "property": "orbital make-up of the electronic states", "method": {"name": "r²SCAN+U+rVV10 (U = 2.5 eV on Fe), with Löwdin's projections of the states", "program": "our DFT code", "known_error": "In our tests on eleven compounds of Cr to Ni, VASP's U, which acts on other orbitals than our DFT code's, gave the d states 1 to 9 points more of the valence edge, in one made the lowest empty state another band's, and moved the d states' centre up by up to 0.4 eV and the anion's p down by up to 0.6 in the five where those were compared, while another choice of orbitals often changes a share by 10 to 60% of itself."}, "notes": ["Our DFT code projects the states on free atoms' orbitals, made orthogonal by Löwdin's method, and our own script averages over energy, so counts and shares are approximate.", "A shell's centre is the mean energy of the middle 80% of its filled states, over all its element's atoms, and its marks are the means around their 10% and 90% points. Its count includes its share of the bonds, so a formally empty shell has one too.", "Energies are from the valence-band top, and states are counted down to −12 eV, or −17 for K 3p and Cl 3p. A shell may have gaps between its marks, so its centre is a mean and needn't be a level. Weight in a distant band can pull a mark far out, and the centre too.", "The U lowers the filled states of the shell that it acts on and raises the empty ones, so these figures depend on its size.", "The shares of the highest filled and the lowest empty state are means over any states that are degenerate with them. Those within 0.3 eV can differ, since a flatter band nearby can outweigh that state.", "The rest of the states lies in shells that aren't named, such as most elements' outer s, or in no orbital, as between the atoms. Most metals' empty p shells aren't projected on, so their neighbours' counts and shares take in part of that weight.", "The remaining notes are on the crystal's structure and ground state.", "In our tests on five chlorides and bromides, the gap in r²SCAN with a U was up to 1.5 eV too narrow.", "r²SCAN+U+rVV10 can choose the wrong magnetic order, or give one to a crystal that really has none."], "structure": {"cell": {"a": 7.296, "b": 9.642, "c": 9.531}, "sites": [["K", "4d", 0.1787, 0.25, 0.25], ["Fe", "4c", 0.25, 0, 0.6838], ["Cl", "8e", 0.0086, 0.0455, 0.8165], ["Cl", "8e", 0.1674, 0.679, 0.9468]], "relaxed_in": "r²SCAN+U+rVV10 (U = 2.5 eV on Fe)", "starting_structure": "a calculated one from the Materials Cloud three-dimensional crystals database, as copied in the data set Massive Atomic Diversity"}, "values": {"filled_shells": {"K 3p": {"electrons_per_atom": 6.0, "centre_eV": -11.0, "lower_mark_eV": -11.0, "upper_mark_eV": -11.0}, "Fe 3d": {"electrons_per_atom": 5.8, "centre_eV": -5.08, "lower_mark_eV": -5.8, "upper_mark_eV": -1.2}, "Cl 3p": {"electrons_per_atom": 5.6, "centre_eV": -1.21, "lower_mark_eV": -2.7, "upper_mark_eV": -0.2}}, "shares_within_0.3_eV_of_the_valence_band_top_percent": {"Cl 3p": 94, "Fe 3d": 5, "the rest": 1}, "shares_within_0.3_eV_of_the_conduction_band_bottom_percent": {"Fe 3d": 79, "Cl 3p": 19, "the rest": 3}, "shares_of_the_highest_filled_state_percent": {"Cl 3p": 94, "Fe 3d": 5, "the rest": 1}, "shares_of_the_lowest_empty_state_percent": {"Fe 3d": 87, "Cl 3p": 12, "the rest": 2}}, "ground_state": {"method": "r²SCAN+U+rVV10", "program": "our DFT code", "energy_above_hull_meV_per_atom": 0, "magnetic_order": "antiferromagnetic"}, "notes_on_the_results": {"notes": ["The highest energy at which K 3p holds most of the states is −10.94 eV, and the next band begins 5.15 eV above that.", "The remaining notes are on the crystal's structure and ground state.", "The crystal's relaxation began in space group P2_1/c with 24 atoms in the primitive cell, and ended within 0.03 Å of the higher symmetry of space group Pnna."]}, "run_times": {"this_property": ["Our DFT code, r²SCAN+U+rVV10 single point with density of states (24 atoms, 36 k-points, 288-point k-mesh for the density of states, spin-polarised): 6.0 min on 16 vCPUs (AMD EPYC)."]}}